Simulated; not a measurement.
{"formula": "V2GeC", "space_group": "P6_3/mmc", "property": "the optical frequencies, with the atoms that move in each", "method": {"name": "lattice dynamics at Γ, starting from the crystal as relaxed in SCAN", "program": "VASP 6.6.1", "run_in": "SCAN", "as_run": ["VASP calculated the vibrations at Γ from displacements in SCAN, for the relaxed crystal."], "in_general": "The harmonic frequencies at the zone centre of the primitive cell are calculated in the ground state's own method and magnetic order, for a metal or an insulator. They leave out the longitudinal shift, anharmonicity and the rest of the zone, so they can't show that a crystal is stable. Against 15 or more crystals' measurements, r²SCAN's and HSE06's highest frequency was typically 2 or 3% off, more if soft. Our DFT code gives the force constants, or VASP the forces on displaced atoms, from which our own scripts take them. The scripts impose the crystal's symmetry and the acoustic sum rule, and find the modes."}, "notes": ["VASP calculated the vibrations at Γ from displacements in SCAN, for the relaxed crystal."], "structure": {"cell": {"a": 2.991, "c": 11.965}, "sites": [["V", "4f", "1/3", "2/3", 0.5894], ["Ge", "2c", "1/3", "2/3", 0.25], ["C", "2a", 0, 0, 0]], "relaxed_in": "SCAN", "starting_structure": "a calculated one from the Materials Project"}, "values": {"lowest_optical_vibration_at_Γ_in_cm⁻¹": 122, "highest_vibration_at_Γ_without_the_longitudinal_shift_in_cm⁻¹": 675}, "notes_on_the_results": {"notes": ["Optical vibrations at Γ in cm⁻¹, each with the element that has the largest share of its kinetic energy: 122 (×2, 95% Ge), 128 (×2, 90% V), 164 (91% V), 168 (×2, 61% Ge), 199 (89% Ge), 265 (×2, 95% V), 268 (×2, 100% V), 289 (61% Ge), 324 (100% V), 351 (89% V), 642 (91% C), 643 (90% C), 672 (×2, 90% C), 675 (×2, 90% C).", "Each element's frequency in cm⁻¹, if one of its atoms moved in every primitive cell, all in step, with the other atoms held, as a root mean square over sites and directions: V 267, Ge 168 and C 632. That leaves out the forces between an atom and its own copies, the nearest 3.0 Å away, so an atom that moved alone could be far faster. The root mean square of all the frequencies at Γ, with the three acoustic ones as zero, is 377 cm⁻¹."]}, "run_times": {"this_calculation": ["VASP, SCAN forces in one displaced cell for Γ phonons, 8 runs (8 atoms, 1,445 k-points): 5.3 to 19 min each on 16 vCPUs, summing to 1.8 h."]}}